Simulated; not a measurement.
{"formula": "CuAu6Al3", "space_group": "P2_1/m", "property": "electric field gradients and quadrupole couplings", "method": {"name": "r²SCAN", "program": "dft", "known_error": "These runs use's own PAW data, which differ from the ground state's."}, "notes": ["The gradients are for atoms at rest. Vzz is the tensor's principal value of largest size. A coupling is the size of eQVzz/h, for the isotope's tabulated quadrupole moment Q (Stone, IAEA, INDC(NDS)-0833, 2021). A site's number counts its element's sites in the structure's order.", "Spin–orbit coupling is left out, which can move the gradients at and beside Au. In our tests it moved some heavy elements' by next to nothing, and Bi's in Bi₂Se₃ by over half."], "caution": "Some of these results are doubtful; see the notes after them.", "values": {"sites": {"Cu": {"Vzz_1e21_V_per_m2": 2.75, "asymmetry": 0.64, "isotope": "63Cu", "quadrupole_coupling_size_MHz": 14.6, "highest_NQR_line_MHz": 7.8}, "Au1": {"Vzz_1e21_V_per_m2": 16.6, "asymmetry": 0.75, "Vzz_axis": "along c", "isotope": "197Au", "quadrupole_coupling_size_MHz": 219, "highest_NQR_line_MHz": 119}, "Au2": {"Vzz_1e21_V_per_m2": -8.94, "asymmetry": 0.55, "Vzz_axis": "towards a neighbouring Al", "isotope": "197Au", "quadrupole_coupling_size_MHz": 118, "highest_NQR_line_MHz": 62.0}, "Au3": {"Vzz_1e21_V_per_m2": -11.7, "asymmetry": 0.91, "Vzz_axis": "along its bonds to Al and Au", "isotope": "197Au", "quadrupole_coupling_size_MHz": 155, "highest_NQR_line_MHz": 87.7}, "Au4": {"Vzz_1e21_V_per_m2": -18.0, "asymmetry": 0.34, "Vzz_axis": "towards a neighbouring Au", "isotope": "197Au", "quadrupole_coupling_size_MHz": 238, "highest_NQR_line_MHz": 121}, "Au5": {"Vzz_1e21_V_per_m2": -12.8, "asymmetry": 0.7, "Vzz_axis": "towards a neighbouring Al", "isotope": "197Au", "quadrupole_coupling_size_MHz": 170, "highest_NQR_line_MHz": 91.6}, "Au6": {"Vzz_1e21_V_per_m2": 13.4, "asymmetry": 0.12, "Vzz_axis": "towards a neighbouring Au", "isotope": "197Au", "quadrupole_coupling_size_MHz": 178, "highest_NQR_line_MHz": 89.1}, "Al1": {"Vzz_1e21_V_per_m2": -1.34, "asymmetry": 0.47, "isotope": "27Al", "quadrupole_coupling_size_MHz": 4.74, "highest_NQR_line_MHz": 1.37}, "Al2": {"Vzz_1e21_V_per_m2": 1.88, "asymmetry": 0.19, "isotope": "27Al", "quadrupole_coupling_size_MHz": 6.67, "highest_NQR_line_MHz": 1.99}, "Al3": {"Vzz_1e21_V_per_m2": -1.81, "asymmetry": 0.16, "isotope": "27Al", "quadrupole_coupling_size_MHz": 6.42, "highest_NQR_line_MHz": 1.92}}}, "structure": {"cell": {"a": 8.964, "b": 4.201, "c": 10.195, "beta": 115.81}, "sites": [["Cu", "2e", 0.1647, 0.25, 0.46], ["Au", "2e", 0.0103, 0.25, 0.666], ["Au", "2e", 0.1259, 0.25, 0.0224], ["Au", "2e", 0.4555, 0.25, 0.6903], ["Au", "2e", 0.6494, 0.25, 0.545], ["Au", "2e", 0.6575, 0.25, 0.9839], ["Au", "2e", 0.7802, 0.25, 0.3349], ["Al", "2e", 0.3236, 0.25, 0.8674], ["Al", "2e", 0.3444, 0.25, 0.2894], ["Al", "2e", 0.9696, 0.25, 0.1789]], "relaxed_in": "r²SCAN", "starting_structure": "a calculated one from the Alexandria database"}, "ground_state": {"method": "r²SCAN", "program": "dft", "energy_above_hull_meV_per_atom": 64, "magnetic_order": "none"}, "notes_on_the_results": {"notes": ["At Au2, a coarser mesh of k-points changes the gradient by 6%.", "By Löwdin's projections in the DFT code, Au1's d orbitals hold 9.67 electrons, and dxy + dx²−y² − (dxz + dyz)/2 − dz² is −0.05, with z along the axis of Vzz; Au4's d orbitals hold 9.68 electrons, and dxy + dx²−y² − (dxz + dyz)/2 − dz² is 0.00, with z along the axis of Vzz; Au6's d orbitals hold 9.70 electrons, and dxy + dx²−y² − (dxz + dyz)/2 − dz² is −0.04, with z along the axis of Vzz. These counts move charge from anions to cations, so they compare only between sites with like neighbours, and to about 0.03 electron. A positive imbalance makes Vzz more positive, but uneven p orbitals, which aren't counted, often outweigh it.", "The gradient at Au1, Au2, Au3, Au4, Au5 and Au6 is less sure than the known error says. Those of linear gold(I) were 11 to 38% too small, and those of square-planar gold(III) up to 1.9 mm/s off, most of all where the measured one is near zero.", "At Cu, Al1, Al2 and Al3, a coarser mesh of k-points may change the gradient by up to a quarter, or by 0.04 × 10²¹ V/m² where it is small.", "Where the asymmetry is near 1, Vzz's sign and axis say little."]}, "run_times": {"this_property": ["r²SCAN single point with electric field gradients (20 atoms, 572 k-points): 2.8 min on 16 vCPUs (Intel Xeon).", "r²SCAN single point with electric field gradients on a coarser k-mesh as a check (20 atoms, 240 k-points): 4.1 min on 4 vCPUs (Intel Xeon).", "r²SCAN single point (20 atoms, 252 k-points): 83 s on 16 vCPUs (Intel Xeon).", "Together these used 84 vCPU-minutes."]}}